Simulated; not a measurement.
{"formula": "Sb2TeS5", "space_group": "Cmcm", "property": "electric field gradients and quadrupole couplings", "method": {"name": "r²SCAN+rVV10", "program": "dft", "known_error": "In our tests on 74 crystals, 83 quadrupole couplings of various elements lay typically 10% from the measured ones, and within 25% four times in five, though small ones can be far off."}, "notes": ["The gradients are for atoms at rest. Vzz is the tensor's principal value of largest size. A coupling is the size of eQVzz/h, for the isotope's tabulated quadrupole moment Q (Stone, IAEA, INDC(NDS)-0833, 2021). A site's number counts its element's sites in the structure's order.", "Spin–orbit coupling is left out, which can move the gradients at and beside Sb and Te. In our tests it moved some heavy elements' by next to nothing, and Bi's in Bi₂Se₃ by over half.", "The remaining notes are on the crystal's structure and ground state.", "The ground state's two gaps alone don't show whether spin–orbit coupling has inverted the bands.", "Without spin–orbit coupling, a narrow gap in r²SCAN+rVV10 of a compound of Sb, Te, Hg or Tl can be too wide as well as too narrow."], "structure": {"cell": {"a": 5.376, "b": 14.383, "c": 12.362}, "sites": [["Sb", "8f", 0, 0.1677, 0.0648], ["Te", "4c", 0, 0.8305, 0.25], ["S", "4c", 0, 0.289, 0.25], ["S", "8f", 0, 0.0589, 0.609], ["S", "8f", 0, 0.3082, 0.5488]], "relaxed_in": "r²SCAN+rVV10", "starting_structure": "a calculated one from the Alexandria database"}, "values": {"sites": {"Sb": {"Vzz_1e21_V_per_m2": -18.8, "asymmetry": 0.41, "Vzz_axis": "at 13° to its shortest bond (to S)", "isotope": "121Sb", "quadrupole_coupling_size_MHz": 247, "highest_NQR_line_MHz": 71.9}, "Te": {"Vzz_1e21_V_per_m2": -22.4, "asymmetry": 0.25}, "S1": {"Vzz_1e21_V_per_m2": 12.9, "asymmetry": 0.17, "isotope": "33S", "quadrupole_coupling_size_MHz": 21.7, "highest_NQR_line_MHz": 10.9}, "S2": {"Vzz_1e21_V_per_m2": 17.4, "asymmetry": 0.77, "isotope": "33S", "quadrupole_coupling_size_MHz": 29.2, "highest_NQR_line_MHz": 16.0}, "S3": {"Vzz_1e21_V_per_m2": -13.6, "asymmetry": 0.13, "isotope": "33S", "quadrupole_coupling_size_MHz": 22.8, "highest_NQR_line_MHz": 11.4}}}, "ground_state": {"method": "r²SCAN+rVV10", "program": "dft", "energy_above_hull_meV_per_atom": 120, "magnetic_order": "none"}, "notes_on_the_results": {"notes": ["By Löwdin's projections, Sb's p orbital along the axis of Vzz holds 0.84 electrons, and the two across it 0.74 each on average. These counts move charge from anions to cations, so they compare only between sites with like neighbours, and to about 0.03 electron. In our tests an imbalance of under 0.2 electron followed the gradient poorly."]}, "run_times": {"this_property": ["r²SCAN+rVV10 single point with electric field gradients (16 atoms, 80 k-points): 10 s on 16 vCPUs (AMD EPYC).", "r²SCAN+rVV10 single point (16 atoms, 80 k-points): 12 s on 16 vCPUs (AMD EPYC).", "Together these used 5.9 vCPU-minutes."]}}